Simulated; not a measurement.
{"formula": "Na2Se", "space_group": "Fm-3m", "property": "point defect", "of": {"defect": "O on Se's site"}, "method": {"name": "HSE06 supercell at one k-point, with the atoms held where r²SCAN+rVV10 left them after a search in PBEsol, and corrected for its size", "program": "VASP 6.6.1, with our DFT code for the band gap and the permittivities, and pydefect 0.10.1 for the correction", "known_error": "This sort of defect wasn't checked systematically, but donors' levels deeper than 0.1 eV were 0.3 eV from measured ones on average, and anion vacancies' 0.5 eV; it binds localised holes less deeply than our study in r²SCAN, by up to 2 eV in the widest gaps."}, "notes": ["Charges from +4 to −2 were calculated, in a supercell of 48 atoms whose images lie 11.7 Å apart. There, at one mean-value k-point, away from Γ, VASP relaxed 22 defect structures with PBEsol, and then, with r²SCAN+rVV10, the best at each charge that the defect held. A relaxation stops, often at its first step in the second functional, once it is predicted to gain under 4 meV more in the first or 8 meV in the second, and that gain is counted. One that runs out of steps may have up to 50 meV left. The size correction (after Kumagai and Oba) uses a static permittivity of 6.3.", "An electron that might trap itself beside it wasn't sought.", "The remaining notes are on the crystal's structure and ground state.", "The gap in r²SCAN+rVV10 is typically 20 to 30% too narrow, by our tests."], "caution": "Some of these results are doubtful; see the notes after them.", "values": {"stable_charges": null, "transition_levels": null}, "structure": {"cell": {"a": 6.751}, "sites": [["Na", "8c", 0.25, 0.25, 0.25], ["Se", "4a", 0, 0, 0]], "relaxed_in": "r²SCAN+rVV10", "starting_structure": "a measured one from the Crystallography Open Database"}, "ground_state": {"method": "r²SCAN+rVV10", "program": "our DFT code", "energy_above_hull_meV_per_atom": 0, "magnetic_order": "none"}, "notes_on_the_results": {"notes": ["VASP then ran HSE06 on three of the defect's structures and on the perfect cell, with the atoms held. Those are the states that were stable in r²SCAN or might become so, and the hybrid hasn't tested any other charge. The valence-band top is the perfect cell's highest level, moved by r²SCAN's step from its k-point to the true top, and the gap of 3.0 eV is HSE06's by our DFT code.", "Its levels in HSE06 aren't settled, since the study in r²SCAN, with self-interaction taken out, traps a hole on it, and the hybrid binds it less than that study does, and by under 0.6 eV if at all, on a structure from that study.", "Counting from the valence-band top, the study from r²SCAN+rVV10's energies, in the same gap, has (+1/0) at 0.60 eV. That study's energy at a charge of +1 isn't plain r²SCAN's, whose self-interaction tends to spread a carrier. The trapped hole's energy is taken from its orbital, as calculated in the same structure without that carrier.", "These further numbers aren't settled. By HSE06's own states, at +2, +1 and 0, the metastable (+1/0) lies 0.09 eV above the valence-band top, and (+2/0) lies 0.28 eV above the valence-band top.", "The remaining notes are on the crystal's structure and ground state.", "Learned potentials relaxed some other structures of this formula and put them higher, and DFT didn't calculate them, so one may still be lower."]}, "run_times": {"this_property": ["Our DFT code, r²SCAN single point, 2 runs (3 atoms): 4 s (5×5×5 k-mesh) and 5 s (8×8×8 k-mesh) on 4 vCPUs (AMD EPYC).", "Our DFT code, r²SCAN single point with band energies, 2 runs (3 atoms, 5×5×5 k-mesh): 5 s (bands at 9 k-points) and 6 s (bands at 47 k-points) on 4 vCPUs (AMD EPYC).", "Our DFT code, HSE06 single point with band energies (3 atoms, 5×5×5 k-mesh, bands at 1 k-point): 8 s on 16 vCPUs (AMD EPYC).", "Our DFT code, r²SCAN single point with band energies (3 atoms, 6×6×6 k-mesh, bands at 4 k-points): 6 s on 4 vCPUs (AMD EPYC).", "Our DFT code, r²SCAN DFPT Γ-point phonons, permittivity and Born charges with their ground state (3 atoms, 6×6×6 k-mesh, further k-points of its own for the field's response): 21 s on 4 vCPUs (AMD EPYC).", "pydefect, finite-size charge corrections, 27 runs: 1 to 2 s each on 4 vCPUs (AMD EPYC), summing to 51 s.", "Its runs, timed or not, include those on the perfect crystal, and the semilocal search for the defect's structures."]}}